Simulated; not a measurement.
{"formula": "Sc3AlN2", "space_group": "P6_3/mmc", "property": "Bader charges", "method": {"name": "r²SCAN, with Bader's analysis of the density", "program": "our DFT code", "known_error": "In our tests on over 100 crystals, our DFT code's and VASP's mean charges of an element differed by 0.01 e in the median, and by about 0.3 e at most, in perchlorates, where our DFT code's match a calculation with all the electrons."}, "notes": ["Sites are numbered by element in the order of the structure's list, and are given only where an element's atoms differ by 0.05 e or more.", "A Bader charge is not an oxidation state: in a salt it's usually smaller, and in an alloy it also counts how the atoms share the space.", "Our own script averages the atoms' charges, and gives any maximum of the density on a bond between two like atoms of a non-metal or metalloid to those atoms.", "Electrons between the atoms, as in an electride, count as an atom's unless the density has a maximum there."], "structure": {"cell": {"a": 3.196, "c": 19.712}, "sites": [["Sc", "2a", 0, 0, 0], ["Sc", "4f", "1/3", "2/3", 0.1271], ["Al", "2b", 0, 0, 0.25], ["N", "4f", "1/3", "2/3", 0.5678]], "relaxed_in": "r²SCAN", "starting_structure": "a calculated one from the Open Quantum Materials Database"}, "values": {"mean_charges_e": {"Sc": 1.68, "Al": -1.15, "N": -1.94}, "charges_of_unlike_sites_e": {"Sc1": 1.8, "Sc2": 1.62}, "mean_basin_volumes_Å3": {"Sc": 10.1, "Al": 28.4, "N": 14.3}}, "ground_state": {"method": "r²SCAN", "program": "our DFT code", "energy_above_hull_meV_per_atom": 59, "magnetic_order": "none"}, "run_times": {"this_property": ["Our DFT code, r²SCAN single point with Bader charges (12 atoms, 768 k-points): 17 s on 4 vCPUs (AMD EPYC)."]}}